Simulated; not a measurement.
{"step": "Ta(CH3CH(CH2)CH3)Cl4* → TaCl4* + CH3CH(CH2)CH3*", "abbreviations": {"CH3CH(CH2)CH3": "isobutyl, C4H9"}, "face": "Al₃Ta(110)", "about": "Part of a network of reactions for the thermal atomic layer deposition of Al3Ta on itself. The slab was cut from the crystal at rev-vdW-DF2's lattice (a = 3.846, c = 8.550 Å), and is 8.1 Å thick, with its lowest 57% of atoms held and Al outermost. In rev-vdW-DF2 it had the lowest surface energy of 23 endings of 9 low-index faces that aren't polar, each in its smallest cell, at chemical potentials midway between those of the film's equilibria with its two neighbouring solids. In rev-vdW-DF2's tests of this slab with Cl, CO and an adatom, a finer k-mesh than the energies' moved an energy of adsorption by up to 0.01 eV (0.7%), a wider cell (where the site was the same) by 0.01 eV (0.6%), and more held layers by 0.04 eV (2.3%), where the percentages are of those energies' mean size.", "method": "Plane-wave PAW DFT in our DFT code. rev-vdW-DF2 made the structures and vibrations, from starts that learned potentials proposed, and r²SCAN+rVV10, optB88-vdW and RPBE are single points on those structures. optB88-vdW is close kin to rev-vdW-DF2, so their agreement shows little, and RPBE has no dispersion, so it binds large fragments too weakly. A star marks what is adsorbed. Each fragment is alone in its cell on a clean face, where a film that grows is crowded and rough. Energies are electronic, with no zero-point energy unless they say so. The slab is Al66Ta18, with its lowest 48 atoms held, in a cell of 1.40 nm² by 27.5 Å, with a dipole correction. Its k-mesh is 2×2 shifted for structures and 3×3 for energies, which are extrapolated from a Gaussian smearing of 0.2 eV. Each energy had a search for lower electronic states. rev-vdW-DF2's also tested for a magnet, and the other methods have spin only where it found one. Wavenumbers are with the slab held still, so by the reduced mass the stretch of a bond to one of its atoms is too low, by up to about half where that atom is much the lighter. Reactants and products are each at their lowest found, and apart, from runs that aren't among those timed here. Atoms count as bonded within 1.22 times the sum of their covalent radii plus 0.1 Å, and hollows of different stacking aren't told apart.", "search": "The learned potential PET-MAD began 36 scans and 80 guesses with the bonds half made, and refined the lowest, which it also tried at 24 other places. Another learned potential climbed from 32 copies of the lowest tops. DFT tried 3 of the lowest paths, and a lower one may exist. Moves between sites and conformers are taken to be faster than the step. One calculator jumped between all these structures, which is the likely cause of any warning on its trajectory's energy.", "known_errors": ["Against 15 barriers of small molecules on Ru, Rh, Ir and NiAl, derived from measurements (three are those of functionals that match molecular beams, one of them RPBE), the mean absolute error was 0.41 eV (46% of the mean size) in rev-vdW-DF2, 0.50 (55%) in r²SCAN+rVV10, 0.35 (39%) in optB88-vdW and 0.16 (18%) in RPBE. On average rev-vdW-DF2 put the 7 from the gas 0.56 eV (77%) too low, the 5 splittings on the surface 0.29 eV (31%) too low and the 3 recombinations 0.28 eV (22%) too high. In rev-vdW-DF2, 29 differences between them of over 0.2 eV (0.87 on average) were 58% off, and 86% had the right sign. So rev-vdW-DF2 missed our pass mark (0.2 eV and 25%, with differences under 50% off and 85% right in sign). RPBE met it. Trends between faces are barely tested. No measured case had a halogen, a precursor or a large ligand, or was on Mo or a silicide.", "In all 26 whole reactions that were checked against tabulated enthalpies (of metal halides, carbonyls and RuO₄), all four methods put the way from the gaseous precursor to the film too far uphill, by a mean 1.6 to 1.9 eV a molecule (47% to 57% of the mean size). Their spread doesn't show this error, and how it's shared among the steps is unknown.", "A random 162 steps were searched again on PET-MAD alone, about three times as hard and from another seed. In rev-vdW-DF2 its top was over 0.1 eV lower (about 14% of a typical barrier) in 24, and that much higher in 11. Only 10 of the lower ones were converged saddles that lead to the products, and those were at most 0.5 eV lower.", "As a test of the program alone, VASP made r²SCAN+rVV10 single points on the same structures for 1099 steps of smaller fragments without spin. Its barriers differed from our DFT code's by a mean 0.004 eV (0.6% of their mean size), and by at most 0.03."], "outcome": "The top is a saddle that was converged on DFT's forces, with a negative curvature along its mode. DFT relaxations from its two sides gave the structures before and after it. Those could stop at 0.05 eV/Å, so either may be a shelf and no true minimum.", "top_above_the_reactants_eV": {"rev-vdW-DF2": 0.47, "r²SCAN+rVV10": 0.73, "optB88-vdW": 0.46, "RPBE": 0.7, "range": "0.27 eV, 46% of their mean size (0.27 eV without RPBE)"}, "reaction_energy_eV": {"rev-vdW-DF2": -1.0, "r²SCAN+rVV10": -0.86, "optB88-vdW": -1.0, "RPBE": -0.99, "range": "0.14 eV, 15% of their mean size (0.14 eV without RPBE)", "signs": "agree"}, "rates": {"about": "By transition-state theory, at kT/h over the highest in free energy of the top and the two sides, with no tunnelling, diffusion or count of equivalent paths. Where two fragments meet, a constant is per site, and is to be multiplied by both coverages. The adsorbate's atoms vibrate harmonically on a rigid slab, with imaginary modes and those under 50 cm⁻¹ raised to that, which understates the entropy of what is loosely bound.", "°C": [200, 300, 400], "forward": {"rev-vdW-DF2_zero_point_change_to_the_top_eV": -0.04, "rev-vdW-DF2_prefactor_over_the_top_at_300_°C_per_s": "3.8e+12", "log10_rate_constant_per_s": {"rev-vdW-DF2": [7.9, 8.8, 9.4], "r²SCAN+rVV10": [5.2, 6.5, 7.5], "optB88-vdW": [8.1, 8.9, 9.5], "RPBE": [5.5, 6.8, 7.7], "range": [2.9, 2.4, 2.0], "range_without_RPBE": [2.9, 2.4, 2.0]}}, "backward": {"rev-vdW-DF2_zero_point_change_to_the_top_eV": 0.01, "rev-vdW-DF2_prefactor_over_the_top_at_300_°C_per_s": "7.0e+11", "log10_rate_constant_per_s": {"rev-vdW-DF2": [-3.9, -1.2, 0.8], "r²SCAN+rVV10": [-5.1, -2.2, -0.1], "optB88-vdW": [-3.8, -1.0, 0.9], "RPBE": [-6.2, -3.0, -0.8], "range": [2.4, 2.0, 1.7], "range_without_RPBE": [1.3, 1.2, 1.0]}}}, "in_rev-vdW-DF2": {"apart": {"Ta(CH3CH(CH2)CH3)Cl4*": "Ta to 4 Al and 1 Ta; Cl to 1 Al (×4)", "TaCl4*": "Ta to 4 Al and 1 Ta; Cl to 1 Al (×4)", "CH3CH(CH2)CH3*": "C to 1 Al"}, "along_the_path": {"before": {"eV_against_the_top_on_the_structures_mesh": -0.37, "parting_Ta1–C2_Å": 2.37, "bonded": "Ta to 4 Al and 1 Ta; C to 1 Al; Cl to 1 Al (×3)"}, "top": {"eV_against_the_top_on_the_structures_mesh": 0.0, "parting_Ta1–C2_Å": 3.16, "bonded": "Ta to 4 Al and 1 Ta; C to 1 Al; Cl to 2 Al; Cl to 1 Al (×2)"}, "after": {"eV_against_the_top_on_the_structures_mesh": -1.38, "parting_Ta1–C2_Å": 5.15, "bonded": "Ta to 4 Al and 1 Ta; C to 1 Al; Cl to 1 Al (×4)"}}, "at_the_top": {"bonds_to_the_slab_Å": {"Ta1–Al(s)": [2.73, 2.98, 3.02, 3.33], "Ta1–Ta(s)": [2.88], "C2–Al(s)": [2.1], "Cl15–Al(s)": [2.44, 2.79], "Cl16–Al(s)": [2.31], "Cl18–Al(s)": [2.31]}, "own_bonds_Å": {"C2–C5": 1.54, "C5–C7": 1.53, "C5–C11": 1.53, "Ta1–Cl15": 2.68, "Ta1–Cl16": 2.53, "Ta1–Cl17": 2.38, "Ta1–Cl18": 2.59}, "bader_charge_e": -2.37, "bader_charges_e": {"Ta1": 1.09, "C2": -0.65, "C5": 0.09, "C7": 0.01, "C11": 0.02, "Cl15": -0.77, "Cl16": -0.74, "Cl17": -0.56, "Cl18": -0.76}, "work_function_eV": {"clean": 4.01, "with_it": 4.76}, "d_band_centre_of_the_bonded_atoms_when_clean_eV": 0.47, "largest_move_of_a_slab_atom_Å": 0.37, "wavenumbers_cm-1": "52i 45 49 62 68 76 91 102 118 123 133 155 160 189 201 207 220 222 238 249 255 275 306 354 400 501 569 807 905 923 944 975 1047 1141 1144 1184 1282 1312 1336 1356 1367 1420 1432 1443 1449 2818 2895 2927 2946 2964 2986 2994 3014 3017", "structure_Å": "Ta1 0.00 0.00 1.62; C2 2.27 -2.03 2.43; H3 3.33 -2.33 2.26; H4 2.36 -1.06 2.93; C5 1.65 -3.06 3.39; H6 0.59 -2.80 3.55; C7 1.71 -4.50 2.88; H8 2.74 -4.81 2.66; H9 1.11 -4.60 1.96; H10 1.29 -5.19 3.63; C11 2.36 -2.96 4.76; H12 3.43 -3.21 4.66; H13 2.28 -1.95 5.17; H14 1.91 -3.66 5.48; Cl15 -2.44 -1.02 2.06; Cl16 -1.31 2.06 2.28; Cl17 0.02 -0.36 3.98; Cl18 2.00 1.50 2.30; Ta(s) 0.51 0.18 -1.21; Al(s) 1.90 -1.98 0.37; Al(s) -0.85 2.37 0.04; Al(s) -0.80 -2.13 0.10; Al(s) 1.93 2.25 0.12; Al(s) -3.54 -1.94 0.09"}}, "doubts": ["Some of these results are doubtful; see the notes after them."], "notes_on_the_results": {"doubts": ["TaCl4* had the program's warning on its electronic state: unconfirmed state."]}, "run_times": ["a search for a fragment's poses with the learned potential PET-MAD (102 atoms): 686 s on 16 vCPUs (AMD EPYC).", "a search for a step's saddles with the learned potential PET-MAD (102 atoms): 3,207 s on 16 vCPUs (AMD EPYC).", "rev-vdW-DF2 search for a saddle and its ends in our DFT code, with the learned potential PET-MAD choosing the steps, 2 runs (102 atoms): 1,474 to 2,586 s each on 16 vCPUs (AMD EPYC, Intel Xeon).", "rev-vdW-DF2 relaxation of a slab in our DFT code (84 atoms): 35 s on 16 vCPUs (AMD EPYC).", "rev-vdW-DF2 single point on a slab in our DFT code, with a search for lower electronic states, 2 runs (84 atoms): 17 to 232 s each on 16 vCPUs (AMD EPYC).", "r²SCAN+rVV10 single point on a slab in our DFT code, with a search for lower electronic states, 2 runs (84 to 102 atoms): 101 to 229 s each on 16 vCPUs (AMD EPYC).", "optB88-vdW single point on a slab in our DFT code, with a search for lower electronic states, 2 runs (84 to 102 atoms): 38 to 161 s each on 16 vCPUs (AMD EPYC, Intel Xeon).", "RPBE single point on a slab in our DFT code, with a search for lower electronic states, 2 runs (84 to 102 atoms): 43 to 50 s each on 16 vCPUs (AMD EPYC).", "searches for saddles and their ends with a learned potential, and not DFT (102 atoms): 46 s on one shared H100.", "rev-vdW-DF2 single point on a slab in our DFT code, with a search for lower electronic states (102 atoms): 192 s on 32 vCPUs (Intel Xeon).", "rev-vdW-DF2 force constants of an adsorbate by finite differences in our DFT code, 3 runs (102 atoms): 1,237 to 3,308 s each on 16 vCPUs (AMD EPYC, Intel Xeon)."]}